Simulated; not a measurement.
{"material": "amorphous Hf₅₉Si₂₃Y₁₈ oxynitride with 24% N", "nominal_atomic_percent": {"Hf": 21.81, "N": 15.13, "O": 47.91, "Si": 8.5, "Y": 6.65}, "how_its_cells_were_made": "The learned potential PET-MAD-S 1.6 cooled 6 melts of about 100 atoms (starting temperature 4300 to 4500 K) at 96 to 99 K/ps, with its pressure corrected to DFT's, to 45% of their starting temperature, and then to 300 K in a few ps. VASP, in r²SCAN+rVV10 without spin, then relaxed each glass's atoms and volume at 0 K. Springs kept the hot anions from pairing. So fast a quench leaves more disorder than a real glass has, and the composition may really crystallise or unmix.", "cell": "Number 2 of 6. One cell's values scatter about the glass's.", "atoms_in_the_cell": {"Hf": 21, "N": 15, "O": 48, "Si": 9, "Y": 7}, "structure": {"method": "A learned potential's quench, last relaxed in r²SCAN+rVV10 by our DFT code.", "cubic_cell_side_angstrom": 10.891, "positions_angstrom": {"Hf": [[7.89, 4.89, 6.66], [6.69, 2.31, 8.74], [9.42, 5.53, 2.99], [2.23, 6.22, 3.88], [4.47, 0.32, 6.94], [7.71, 2.8, 0.91], [2.99, 8.88, 1.05], [10.39, 8.72, 2.91], [7.33, 7.63, 0.7], [2.14, 9.33, 5.81], [0.41, 3.81, 1.3], [0.76, 7.17, 0.09], [5.64, 5.39, 9.7], [2.22, 5.84, 7.37], [9.97, 1.68, 3.53], [3.57, 8.42, 8.73], [9.66, 7.29, 5.56], [5.98, 2.18, 3.39], [8.63, 8.42, 8.65], [4.57, 2.13, 0.27], [3.77, 5.21, 1.41]], "N": [[0.11, 9.06, 4.93], [2.52, 5.05, 5.53], [2.61, 6.77, 0.98], [4.44, 9.56, 2.43], [1.98, 8.65, 9.95], [7.37, 9.35, 9.93], [9.16, 0.48, 5.24], [2.74, 8.17, 4.12], [8.68, 5.57, 4.89], [5.86, 1.09, 1.48], [4.11, 10.08, 5.31], [1.1, 3.53, 10.39], [0.9, 2.0, 2.37], [0.67, 10.73, 6.76], [6.14, 3.33, 10.47]], "O": [[0.55, 2.13, 5.13], [8.22, 1.61, 10.0], [5.61, 0.65, 9.57], [10.7, 5.81, 1.31], [10.86, 0.83, 10.88], [3.75, 4.24, 10.42], [6.82, 3.76, 2.5], [2.2, 10.81, 0.97], [9.39, 3.68, 0.41], [6.79, 0.41, 6.54], [7.18, 6.7, 9.78], [8.6, 1.37, 2.04], [4.17, 5.72, 3.32], [1.07, 5.84, 9.14], [9.07, 9.17, 6.7], [4.13, 6.4, 8.56], [2.77, 1.58, 6.26], [9.56, 4.65, 8.23], [1.88, 4.58, 2.59], [4.65, 9.16, 10.44], [5.48, 6.16, 0.76], [8.3, 6.84, 7.16], [9.91, 7.08, 9.46], [9.27, 8.35, 1.07], [5.4, 9.46, 8.03], [0.69, 2.07, 7.97], [7.8, 6.32, 2.15], [0.97, 8.54, 1.62], [6.13, 5.06, 5.7], [8.62, 8.31, 4.06], [6.4, 0.08, 3.71], [9.88, 3.63, 3.08], [6.44, 4.36, 8.13], [3.09, 1.84, 9.75], [2.81, 4.0, 8.07], [5.15, 2.16, 7.49], [2.49, 7.82, 7.05], [0.03, 6.71, 3.81], [10.59, 10.69, 2.39], [5.64, 8.05, 4.36], [0.13, 6.43, 6.95], [7.52, 2.42, 4.75], [8.23, 2.53, 7.21], [9.96, 9.76, 9.28], [6.99, 9.42, 1.64], [3.99, 3.04, 1.96], [4.54, 2.66, 4.6], [2.97, 10.23, 7.86]], "Si": [[0.83, 0.64, 1.39], [5.85, 9.93, 9.56], [1.16, 1.49, 6.53], [10.19, 10.19, 5.93], [4.25, 8.94, 4.02], [7.94, 1.45, 5.97], [2.54, 3.39, 9.57], [10.48, 5.95, 8.44], [5.88, 10.45, 2.21]], "Y": [[10.11, 2.77, 9.35], [6.28, 5.97, 3.77], [1.12, 10.66, 9.18], [2.44, 2.84, 3.91], [4.46, 3.86, 6.42], [7.1, 9.52, 5.16], [8.87, 10.57, 0.31]]}}, "density": {"method": "The volume that VASP's r²SCAN+rVV10 gave after the learned potential's quench.", "known_error": "It was 4% from the measured density (root mean square) in 45 oxide glasses and dense films.", "g_per_cm3": 7.2}, "thermal_conductivity": {"method": "Calculated by the harmonic theory of Allen and Feldman, in r²SCAN+rVV10 without spin, by our plane-wave PAW DFT code. That relaxed the cell's atoms again at its volume, to 0.003 eV/Å, and found its force constants by perturbation theory, at 500 eV and Γ. They were interpolated to 4×4×4 wavevectors, with the long-ranged forces of the Born charges. A mode's diffusivity sums its couplings to the others by the heat flux, and we gave that sum's delta function a Gaussian's standard deviation of 1.2 meV, which is four spacings of the lower half of the modes. The modes have Bose–Einstein statistics, and the structure is frozen at every temperature. Anharmonicity, the long free paths of sound waves, any electrons' heat and a film's interfaces are left out.", "known_error": "It usually reads low, and it failed its check on films. For about 55 bulk oxide glasses at room temperature, it gave a median 0.8 of the measured value, and 0.65 to 1.1 for eight in ten. About a quarter of those were measured as diffusivities, which we multiplied by our own heat capacities. For 19 oxide and nitride films the median was 0.8 too, but that range was 0.5 to 1.6, and it predicted the changes between one laboratory's films no better than assuming none. In–Zn and In–Ga–Zn oxides read 0.45 to 0.75, and no oxide of Hf or Zr could be checked. Other temperatures are nearly unchecked, and the cold values can be much lower still, as Si₃N₄'s was at 100 K.", "cautions": ["Some of these results are doubtful; see the notes after them."], "at_300_k_w_per_m_k": 0.753, "along_x_y_and_z_at_300_k_w_per_m_k": [0.806, 0.702, 0.751], "by_temperature_w_per_m_k": {"100 K": 0.391, "150 K": 0.527, "200 K": 0.627, "250 K": 0.7, "300 K": 0.753, "400 K": 0.821, "500 K": 0.859, "600 K": 0.883}, "notes_on_the_results": {"cautions": ["In this cell, some interpolated modes away from Γ are imaginary, and are left out."]}}, "dielectric_response": {"method": "Perturbation theory in r²SCAN+rVV10 by our DFT code, on a shifted 2×2×2 mesh, with the ions' part from the harmonic modes at Γ. One soft mode can dominate that part in a cell.", "known_error": "These weren't themselves checked against measurements. In 356 oxide cells both constants were a median 2% above those of a method in VASP, whose static constant erred by about 25% against measured oxides. That one was 1.6 to 1.8 times too high for five of nine films with much La or Zr, and only 0.4 to 0.6 of the four highest measured constants, those of Nb₂O₅, SrTa₂O₆, LaLuO₃ and a bismuth borate.", "electronic_dielectric_constant": 4.34, "static_dielectric_constant": 18.2, "mean_born_charges_e": {"Hf": 4.76, "N": -2.85, "O": -2.4, "Si": 3.4, "Y": 3.9}}, "run_times": ["r²SCAN+rVV10 relaxation, perturbation theory with a field and Allen–Feldman sums in our DFT code (100 atoms): 847 s on 16 vCPUs (AMD EPYC)."]}